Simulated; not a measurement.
{"material": "amorphous Zn₆₈W₂₀In₁₂ oxide", "nominal_atomic_percent": {"In": 4.88, "O": 59.35, "W": 8.13, "Zn": 27.64}, "how_its_cells_were_made": "The learned potential PET-MAD-S 1.6 cooled 6 melts of about 100 atoms (starting temperature 2500 to 4200 K) at 55 to 93 K/ps, with its pressure corrected to DFT's, to 45% of their starting temperature, and then to 300 K in a few ps. VASP, in r²SCAN+rVV10 without spin, then relaxed each glass's atoms and volume at 0 K. Springs kept the hot anions from pairing. So fast a quench leaves more disorder than a real glass has, and the composition may really crystallise or unmix.", "cell": "Number 6 of 6. One cell's values scatter about the glass's.", "atoms_in_the_cell": {"In": 6, "O": 61, "W": 8, "Zn": 28}, "structure": {"method": "A learned potential's quench, last relaxed in r²SCAN+rVV10 by our DFT code.", "cubic_cell_side_angstrom": 10.746, "positions_angstrom": {"In": [[4.09, 3.31, 7.38], [0.53, 3.29, 6.48], [0.43, 5.58, 3.63], [2.53, 0.43, 5.43], [9.14, 6.33, 6.09], [10.22, 9.97, 0.94]], "O": [[3.31, 1.57, 8.49], [3.51, 10.07, 2.36], [6.15, 1.08, 10.11], [10.13, 5.28, 1.84], [3.71, 7.15, 9.66], [7.13, 9.0, 9.76], [9.14, 4.71, 4.65], [10.45, 9.46, 6.95], [6.0, 6.84, 8.44], [10.47, 7.27, 4.7], [0.49, 8.19, 1.43], [2.35, 2.95, 0.41], [3.72, 0.44, 10.7], [0.3, 2.9, 2.11], [2.48, 6.62, 4.03], [4.92, 3.82, 9.24], [3.13, 7.51, 1.54], [3.36, 2.3, 5.75], [1.93, 3.84, 7.96], [0.54, 1.3, 5.53], [4.44, 1.93, 2.1], [7.74, 0.92, 5.21], [6.82, 3.39, 6.16], [4.63, 5.31, 1.21], [4.23, 4.53, 3.61], [10.05, 9.39, 9.57], [4.41, 5.13, 6.46], [10.59, 3.47, 10.2], [6.7, 9.23, 6.74], [1.26, 0.42, 1.05], [6.76, 3.58, 3.72], [7.11, 3.45, 1.1], [1.86, 6.97, 7.14], [5.0, 7.28, 3.44], [1.44, 4.35, 4.96], [1.05, 5.82, 10.38], [9.28, 2.73, 6.34], [4.61, 9.58, 8.69], [0.53, 1.03, 8.84], [2.2, 10.03, 7.26], [4.59, 10.51, 4.77], [7.24, 8.8, 3.96], [1.99, 5.07, 2.07], [5.62, 1.23, 7.55], [8.91, 0.75, 0.42], [2.19, 1.52, 3.32], [1.81, 8.99, 9.47], [5.76, 8.56, 1.24], [7.26, 6.18, 2.48], [9.03, 2.2, 3.45], [10.13, 10.33, 3.12], [8.71, 5.92, 10.39], [4.45, 7.88, 6.25], [8.33, 7.52, 7.55], [8.11, 3.1, 9.08], [1.97, 9.26, 4.59], [10.24, 5.12, 7.45], [8.61, 0.59, 7.96], [6.92, 6.35, 5.61], [8.48, 8.44, 1.49], [6.99, 0.29, 2.25]], "W": [[4.71, 0.57, 9.1], [7.01, 7.94, 2.4], [0.69, 9.99, 8.45], [6.14, 7.51, 6.79], [0.92, 4.0, 0.9], [2.93, 0.8, 1.65], [3.72, 6.23, 2.6], [8.17, 3.13, 4.81]], "Zn": [[9.31, 4.59, 9.07], [3.19, 8.19, 7.98], [9.36, 1.63, 9.52], [2.02, 7.54, 0.02], [4.36, 5.43, 9.96], [5.66, 4.73, 5.05], [5.32, 0.42, 3.11], [8.06, 1.91, 1.75], [0.99, 8.24, 5.95], [1.18, 5.66, 8.43], [8.26, 9.49, 8.16], [0.18, 1.39, 3.5], [7.43, 2.15, 7.54], [8.27, 10.51, 3.71], [8.26, 4.93, 1.39], [7.19, 10.37, 0.37], [9.56, 0.65, 6.26], [6.47, 3.12, 10.07], [5.4, 3.65, 2.15], [0.6, 8.76, 3.32], [6.07, 0.17, 5.94], [2.77, 5.8, 5.8], [3.87, 8.68, 4.36], [1.8, 2.45, 9.35], [5.26, 8.25, 10.12], [7.84, 7.24, 9.45], [10.17, 6.82, 0.6], [2.91, 3.21, 4.11]]}}, "density": {"method": "The volume that VASP's r²SCAN+rVV10 gave after the learned potential's quench.", "known_error": "It was 4% from the measured density (root mean square) in 45 oxide glasses and dense films.", "g_per_cm3": 6.64}, "thermal_conductivity": {"method": "Calculated by the harmonic theory of Allen and Feldman, in r²SCAN+rVV10 without spin, by our plane-wave PAW DFT code. That relaxed the cell's atoms again at its volume, to 0.003 eV/Å, and found its force constants by perturbation theory, at 500 eV and Γ. They were interpolated to 4×4×4 wavevectors, with the long-ranged forces of the Born charges. A mode's diffusivity sums its couplings to the others by the heat flux, and we gave that sum's delta function a Gaussian's standard deviation of 0.93 meV, which is four spacings of the lower half of the modes. The modes have Bose–Einstein statistics, and the structure is frozen at every temperature. Anharmonicity, the long free paths of sound waves, any electrons' heat and a film's interfaces are left out.", "known_error": "It usually reads low, and it failed its check on films. For about 55 bulk oxide glasses at room temperature, it gave a median 0.8 of the measured value, and 0.65 to 1.1 for eight in ten. About a quarter of those were measured as diffusivities, which we multiplied by our own heat capacities. For 19 oxide and nitride films the median was 0.8 too, but that range was 0.5 to 1.6, and it predicted the changes between one laboratory's films no better than assuming none. In–Zn and In–Ga–Zn oxides read 0.45 to 0.75, and no oxide of Hf or Zr could be checked. Other temperatures are nearly unchecked, and the cold values can be much lower still, as Si₃N₄'s was at 100 K.", "at_300_k_w_per_m_k": 0.743, "along_x_y_and_z_at_300_k_w_per_m_k": [0.77, 0.705, 0.753], "by_temperature_w_per_m_k": {"100 K": 0.426, "150 K": 0.555, "200 K": 0.642, "250 K": 0.701, "300 K": 0.743, "400 K": 0.794, "500 K": 0.822, "600 K": 0.838}}, "dielectric_response": {"method": "Perturbation theory in r²SCAN+rVV10 by our DFT code, on a shifted 2×2×2 mesh, with the ions' part from the harmonic modes at Γ. One soft mode can dominate that part in a cell.", "known_error": "These weren't themselves checked against measurements. In 356 oxide cells both constants were a median 2% above those of a method in VASP, whose static constant erred by about 25% against measured oxides. That one was 1.6 to 1.8 times too high for five of nine films with much La or Zr, and only 0.4 to 0.6 of the four highest measured constants, those of Nb₂O₅, SrTa₂O₆, LaLuO₃ and a bismuth borate.", "electronic_dielectric_constant": 4.4, "static_dielectric_constant": 17.8, "mean_born_charges_e": {"In": 3.41, "O": -2.14, "W": 5.91, "Zn": 2.24}}, "run_times": ["r²SCAN+rVV10 relaxation, perturbation theory with a field and Allen–Feldman sums in our DFT code (103 atoms): 631 s on 16 vCPUs (AMD EPYC)."]}